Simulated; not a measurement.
{"formula": "AgGaTe2", "space_group": "P-4m2", "property": "Seebeck coefficient against doping and temperature", "of": {"carriers": "holes"}, "method": {"name": "Boltzmann equation at a constant relaxation time, on HSE06's bands with spin–orbit coupling, as our own script fitted them to its levels and r²SCAN's", "program": "The DFT code and BoltzTraP2 26.3.1", "known_error": "In our tests on five undoped semimetals at 300 K, it had the wrong sign in two, and missed the measured coefficients by 8 to 79 μV/K, while it gave another, Fe₂VAl, a false gap of about 1 eV. In later tests with the DFT code on ScAs and WSi₂, whose bands overlap by over 1 eV, it had the right signs, and missed their small coefficients by up to 7 μV/K. In our tests on 16 doped crystals with gaps under 1 eV in r²SCAN, it missed 66 measured coefficients by 20 μV/K in the median, and nine in ten by under 70."}, "notes": ["BoltzTraP2 interpolated the bands from 162 k-points that symmetry leaves distinct, and misses further points near the edges by about 2 meV.", "The undoped values hang on the gap, and the coefficient above all on the assumption that electrons and holes have the same relaxation time. At 300 K they hold only for a perfect crystal, since a real one's defects can outnumber so few carriers.", "Each mass is that of one parabolic band with as many holes and the same conductivity or Seebeck coefficient. Those are of the holes alone, and count the undoped crystal's own among them.", "The values without an axis are for grains of all orientations side by side.", "While one sign of carrier conducts, the coefficient depends on how the relaxation time changes with energy, and not on its length. The second set of values has scattering in proportion to the density of states, which in doped crystals missed measurements by more, nearly always falling short, and sometimes had the wrong sign.", "Doping only moves the Fermi level in the static crystal's bands, which is crude at 10²¹ per cm³. Phonon drag and polarons are left out, and whether the crystal can be so doped or so heated isn't calculated.", "The remaining notes are on the crystal's structure and ground state.", "r²SCAN+rVV10 puts Cu's and Ag's filled d levels too high, so such a compound's gap is typically 0.6 to 1.1 eV too narrow, and can close."], "caution": "Some of these results are doubtful; see the notes after them.", "structure": {"cell": {"a": 4.306, "c": 6.51}, "sites": [["Ag", "1a", 0, 0, 0], ["Ga", "1c", 0.5, 0.5, 0.5], ["Te", "2g", 0, 0.5, 0.262]], "relaxed_in": "r²SCAN+rVV10", "starting_structure": "a calculated one from the Materials Project"}, "values": {"net_doping_per_cm3": [1e+18, 1e+19, 1e+20, 1e+21], "seebeck_coefficient_microvolt_per_K": {"300 K": [307, 161, 91, 32], "600 K": [285, 298, 164, 70], "900 K": [-103, 281, 223, 104]}, "seebeck_coefficient_with_scattering_by_density_of_states_microvolt_per_K": {"300 K": [182, 42, 29, -1], "600 K": [-118, 131, 59, 5], "900 K": [-195, -61, 86, 20]}, "seebeck_coefficient_by_axis_microvolt_per_K": {"a": {"300 K": [294, 152, 89, 34], "600 K": [279, 291, 163, 75], "900 K": [-105, 278, 224, 112]}, "c": {"300 K": [360, 191, 96, 27], "600 K": [300, 318, 167, 57], "900 K": [-99, 288, 219, 84]}}, "conductivity_over_relaxation_time_1e18_per_ohm_m_s": {"300 K": [0.1, 0.77, 5.1, 43], "600 K": [0.085, 0.61, 5.1, 42], "900 K": [0.43, 0.63, 4.9, 41]}, "conductivity_over_relaxation_time_by_axis_1e18_per_ohm_m_s": {"a": {"300 K": [0.12, 0.88, 5.4, 47], "600 K": [0.094, 0.67, 5.4, 46], "900 K": [0.47, 0.68, 5.2, 45]}, "c": {"300 K": [0.059, 0.56, 4.6, 37], "600 K": [0.066, 0.49, 4.5, 35], "900 K": [0.36, 0.53, 4.3, 32]}}, "undoped_seebeck_coefficient_microvolt_per_K": {"300 K": -311, "600 K": -216, "900 K": -169}, "undoped_seebeck_coefficient_with_scattering_by_density_of_states_microvolt_per_K": {"300 K": -497, "600 K": -275, "900 K": -191}, "undoped_seebeck_coefficient_by_axis_microvolt_per_K": {"a": {"300 K": -289, "600 K": -214, "900 K": -170}, "c": {"300 K": -383, "600 K": -223, "900 K": -166}}, "undoped_conductivity_over_relaxation_time_1e18_per_ohm_m_s": {"300 K": 0.0012, "600 K": 0.081, "900 K": 0.48}, "undoped_conductivity_over_relaxation_time_by_axis_1e18_per_ohm_m_s": {"a": {"300 K": 0.0014, "600 K": 0.089, "900 K": 0.52}, "c": {"300 K": 0.00084, "600 K": 0.064, "900 K": 0.4}}, "undoped_carriers_of_each_sign_per_cm3": {"300 K": 2500000000000000.0, "600 K": 2.6e+17, "900 K": 2.1e+18}, "fermi_level_below_the_valence_band_top_eV": {"300 K": [-0.02, 0.06, 0.18, 0.47], "600 K": [-0.13, -0.01, 0.15, 0.45], "900 K": [-0.2, -0.1, 0.11, 0.42]}, "conductivity_mass_in_electron_masses": {"300 K": [0.27, 0.37, 0.55, 0.65], "600 K": [0.44, 0.46, 0.55, 0.67], "900 K": [0.53, 0.53, 0.58, 0.69]}, "seebeck_mass_in_electron_masses": {"300 K": [0.23, 0.31, 0.7, 1.1], "600 K": [0.47, 0.51, 0.75, 1.2], "900 K": [0.69, 0.71, 0.85, 1.3]}, "highest_power_factor_over_relaxation_time_1e10_W_per_m_K2_s": {"300 K": 5.3, "600 K": 21, "900 K": 44}, "doping_at_that_power_factor_per_cm3": {"300 K": 3e+20, "600 K": 1e+21, "900 K": 1e+21}, "seebeck_coefficient_at_that_power_factor_microvolt_per_K": {"300 K": 65, "600 K": 70, "900 K": 104}, "with_a_coefficient_of_at_least_100_microvolt_per_K": {"highest_power_factor_over_relaxation_time_1e10_W_per_m_K2_s": {"300 K": 3.7, "600 K": 18}, "doping_at_that_power_factor_per_cm3": {"300 K": 7e+19, "600 K": 4e+20}, "seebeck_coefficient_at_that_power_factor_microvolt_per_K": {"300 K": 101, "600 K": 101}}, "gap_of_these_bands_eV": 0.31}, "ground_state": {"method": "r²SCAN+rVV10", "program": "dft", "energy_above_hull_meV_per_atom": 32, "magnetic_order": "none"}, "notes_on_the_results": {"notes": ["The bands are r²SCAN's, corrected by a fit to HSE06's own levels at 58 k-points. Near the edges the fit misses a point that is left out of it by about 13 meV, on average.", "The bands have a gap of 0.31 eV, against a gap of 0.02 eV in r²SCAN with spin–orbit coupling.", "Within 0.3 eV of their top, the valence bands have maxima at Γ (one valley) and at a point near k = (0.02, 0, 0) (one valley, in one spin–orbit branch, 0.22 eV lower). Here k is in the reciprocal axes of the conventional cell. Valleys with a barrier of under 15 meV between them count as one. Where the coupling parts the spins, a valley that is named for a point may lie beside it.", "The undoped crystal's own electrons and holes change the coefficient by 10 μV/K or more up to 10¹⁸ per cm³ at 600 K and up to 10¹⁹ at 900 K, and the second set's often at heavier doping and lower temperature too. Those values, of which some even have their sign reversed, hang on the gap, and on giving electrons and holes the same relaxation time.", "The highest power factor is sought among the dopings of 10¹⁷ to 10²¹ per cm³ that give the coefficient the carriers' own sign, and leave the Fermi level within 0.5 eV of the gap. At 600 and 900 K it is still rising at one of those limits. At 300 and 600 K its coefficient is under 100 μV/K in size, so the carriers' own conduction of heat would leave a poor thermoelectric.", "The remaining notes are on the crystal's structure and ground state.", "The crystal lies 32 meV per atom above another structure of this formula, a measured one (COD 1509354) in space group I-42d."]}, "run_times": {"this_property": ["r²SCAN single point, 2 runs (4 atoms): 5 s (72 k-points) and 10 s (288 k-points) on 4 vCPUs (AMD EPYC).", "r²SCAN single point with band energies, 3 runs (4 atoms, 245 k-points): from 5 s (bands at 3 k-points) to 17 s (bands at 123 k-points) on 4 vCPUs (AMD EPYC), summing to 30 s.", "r²SCAN+SOC single point with band energies, 4 runs (4 atoms, 150 k-points): from 13 s (bands at 6 k-points) to 25 s (bands at 42 k-points) on 4 vCPUs (AMD EPYC), summing to 81 s.", "r²SCAN+SOC single point with band energies, 2 runs (4 atoms, 150 k-points): 11 s (bands at 77 k-points) and 14 s (bands at 95 k-points) on 16 vCPUs (AMD EPYC).", "Gaussian-process model of a hybrid's correction to the bands, 4 runs: 1 s each on 4 vCPUs (Intel Xeon), summing to 4 s.", "HSE06+SOC single point with band energies, 3 runs (4 atoms, 75 k-points, light settings): from 55 s (bands at 14 k-points) to 67 s (bands at 18 k-points) on 16 vCPUs (AMD EPYC), summing to 3.0 min.", "BoltzTraP2, band interpolation and Boltzmann transport (4 atoms, 8 bands, 162 irreducible k-points): 10 s on 4 vCPUs (Intel Xeon).", "BoltzTraP2, band interpolation and search for valleys (4 atoms, 8 bands, 162 irreducible k-points): 10 s on 4 vCPUs (Intel Xeon).", "Together these used 65 vCPU-minutes."]}}